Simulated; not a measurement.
{"formula": "NiInSe2", "space_group": "Cc", "property": "electric field gradients and quadrupole couplings", "method": {"name": "r²SCAN", "program": "our DFT code", "known_error": "In our tests on 74 crystals, none a known magnet or with a U, 83 quadrupole couplings lay typically 10% from the measured ones, but small ones can be far off, and in four salts with nearly degenerate d orbitals Fe's Mössbauer splittings were mostly 1.6 to 3 times too large."}, "notes": ["The gradients are for atoms at rest. Vzz is the tensor's principal value of largest size. A coupling is the size of eQVzz/h, for the isotope's tabulated quadrupole moment Q (Stone, IAEA, INDC(NDS)-0833, 2021). A site's number counts its element's sites in the structure's order.", "Spin–orbit coupling is left out, which can move the gradients at and beside In. In our tests it moved some heavy elements' by next to nothing, and Bi's in Bi₂Se₃ by over half.", "The gradient at Ni is less sure than the known error says. In our repeats of gradients over 0.3 × 10²¹ V/m² that passed our other checks, our DFT code's and VASP's sizes differed by over a quarter at 17 of 48 sites of Ni and 12 of 44 of Ir, against 4% of all others.", "The gradients are those of the magnetic state, whose order, uneven filling of the orbitals or slight distortion can give a site a gradient or an asymmetry that the structure's symmetry forbids. Where it makes a site's atoms differ, the largest is given. An NQR line leaves out the hyperfine field of that order, which would split it.", "The remaining notes are on the crystal's structure and ground state.", "Without a U, r²SCAN can turn an insulating sulfide or selenide with moments into a metal, as r²SCAN did GaV₄S₈ in our tests, though most such metals had no gap in HSE06 either.", "r²SCAN can give a metal moments that are too large, or that the real one lacks, and can choose the wrong order."], "caution": "Some of these results are doubtful; see the notes after them.", "values": {"sites": {"Ni": {"Vzz_1e21_V_per_m2": 13.7, "asymmetry": 0.27, "isotope": "61Ni", "quadrupole_coupling_size_MHz": 53.5, "highest_NQR_line_MHz": 27.1}, "In": {"Vzz_1e21_V_per_m2": 1.49, "asymmetry": 0.92, "Vzz_axis": "at 52° to its shortest bond (to Se)", "isotope": "115In", "quadrupole_coupling_size_MHz": 27.9, "highest_NQR_line_MHz": 4.31}, "Se1": {"Vzz_1e21_V_per_m2": -14.3, "asymmetry": 0.54}, "Se2": {"Vzz_1e21_V_per_m2": -13.0, "asymmetry": 0.42}}}, "structure": {"cell": {"a": 8.3, "b": 8.072, "c": 7.026, "beta": 125.3}, "sites": [["Ni", "4a", 0, 0.1133, 0], ["In", "4a", 0.0086, 0.3777, 0.5], ["Se", "4a", 0.12, 0.1106, 0.7658], ["Se", "4a", 0.1537, 0.3475, 0.2512]], "relaxed_in": "r²SCAN", "starting_structure": "a calculated one from the Alexandria database"}, "ground_state": {"method": "r²SCAN", "program": "our DFT code", "energy_above_hull_meV_per_atom": 80, "magnetic_order": "ferromagnetic"}, "notes_on_the_results": {"notes": ["By Löwdin's projections, In's p orbital along the axis of Vzz holds 0.51 electrons, and the two across it 0.52 each on average. These counts move charge from anions to cations, so they compare only between sites with like neighbours, and to about 0.03 electron. In our tests an imbalance of under 0.2 electron followed the gradient poorly.", "At Ni, Se1 and Se2, a coarser mesh of k-points may change the gradient by up to a quarter, or by 0.04 × 10²¹ V/m² where it is small.", "Where the asymmetry is near 1, Vzz's sign and axis say little.", "The remaining notes are on the crystal's structure and ground state.", "The crystal's relaxation began in space group I-42d with 8 atoms in the primitive cell, and didn't keep that symmetry."]}, "run_times": {"this_property": ["Our DFT code, r²SCAN single point with electric field gradients, 2 runs (16 atoms, spin-polarised): 3.7 min (210 k-points) and 4.9 min (480 k-points) on 16 vCPUs (AMD EPYC).", "Our DFT code, r²SCAN single point (16 atoms, 216 k-points, spin-polarised): 3.8 min on 16 vCPUs (AMD EPYC).", "Together these used 3.3 vCPU-hours."]}}